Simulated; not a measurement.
{"formula": "Mg3Te2Se", "space_group": "Cc", "property": "Pockels effect", "method": {"name": "r²SCAN perturbation theory for χ⁽²⁾, the Raman tensors and the Born charges, and r²SCAN+rVV10 finite displacements for the vibrations at Γ, in a clamped cell at 0 K and at low optical frequency", "program": "The DFT code, with our own scripts for combining those by Veithen, Gonze and Ghosez's formula", "known_error": "In our tests on ten bulk crystals with gaps over 1.5 eV in r²SCAN, a main entry was typically 16% from the measured one and 0.6 to 1.3 times it, but three or four times off against films of AlN and GaN, and other entries were rougher."}, "notes": ["r is in Voigt's notation, with x along a, y along b and z normal to both. Symmetry gives the entries that aren't listed, and all change sign in the inverted crystal.", "Each largest value is over all polarisations of the light and directions of the field. The field's sense, which isn't given, is the one that makes r positive, and its parts' signs follow that.", "A field E changes the refractive index n by −n³rE/2.", "The electrons' and the ions' parts are given for the six largest entries only.", "The values leave out spin–orbit coupling.", "The remaining notes are on the crystal's structure and ground state.", "The gap in r²SCAN+rVV10 is typically 20 to 30% too narrow, by our tests.", "With spin–orbit coupling a gap in r²SCAN+rVV10 is usually too narrow, so it needn't be nearer the real one than the gap without."], "structure": {"cell": {"a": 7.672, "b": 13.301, "c": 7.658, "beta": 109.33}, "sites": [["Mg", "4a", 0, 0.0735, 0], ["Mg", "4a", 0.0055, 0.239, 0.5225], ["Mg", "4a", 0.0302, 0.416, 0.023], ["Te", "4a", 0.3851, 0.0843, 0.1393], ["Te", "4a", 0.3874, 0.254, 0.6392], ["Se", "4a", 0.3868, 0.4202, 0.1406]], "relaxed_in": "r²SCAN+rVV10", "starting_structure": "a calculated one from the Alexandria database"}, "values": {"largest_r_pm_per_V": 0.99, "largest_n3r_pm_per_V": 10.4, "largest_n3r_over_the_permittivity_along_the_field_pm_per_V": 1.46, "of_the_largest_r": {"light_polarised": "along z", "field": "along z", "electrons_part_pm_per_V": 1.54, "ions_part_pm_per_V": -0.55, "clamped_permittivity_along_the_field": 7.11, "vibrations_that_give_most": [{"frequency_cm-1": 242, "part_pm_per_V": -0.25, "kinetic_energy": "85% on Mg and 14% on Te"}, {"frequency_cm-1": 265, "part_pm_per_V": -0.09, "kinetic_energy": "79% on Mg and 20% on Se"}, {"frequency_cm-1": 285, "part_pm_per_V": -0.07, "kinetic_energy": "95% on Mg"}]}, "r_pm_per_V": {"r33": 0.99, "r11": -0.66, "r62": 0.64, "r21": 0.64, "r42": -0.47, "r51": -0.46, "r23": -0.45, "r13": -0.43, "r31": 0.01, "r53": 0.01}, "electrons_parts_pm_per_V": {"r33": 1.54, "r11": -1.06, "r62": 1.06, "r21": 1.06, "r42": -0.75, "r51": -0.74}, "ions_parts_pm_per_V": {"r33": -0.55, "r11": 0.4, "r62": -0.42, "r21": -0.42, "r42": 0.28, "r51": 0.28}, "refractive_indices_for_light_polarised": {"at θ = 59° from z and φ = 0° from x": 2.186, "along b": 2.187, "at θ = 31° from z and φ = 180° from x": 2.189}}, "ground_state": {"method": "r²SCAN+rVV10", "program": "dft", "energy_above_hull_meV_per_atom": 18, "magnetic_order": "none"}, "notes_on_the_results": {"notes": ["The electrons' response keeps r²SCAN's own gap, which is about 3.0 eV on its k-mesh, though a mesh can miss the band edges. The cell is clamped, as above its acoustic resonances, so the part that a piezoelectric strain adds is left out.", "The product n³r is largest for about the same light and field as r.", "The ratio of n³r to the clamped permittivity along the field is largest for about the same light and field as r."]}, "run_times": {"this_property": ["r²SCAN DFPT Raman tensors and χ⁽²⁾ with their ground state (12 atoms, 3×3×3 k-mesh, 5×5×5 k-mesh for the density and further k-points of its own for the field's response): 6.6 min on 16 vCPUs (Intel Xeon).", "r²SCAN+rVV10 finite-difference Γ-point phonons with their ground state (12 atoms, 36 k-points): 3.1 min on 16 vCPUs (Intel Xeon).", "r²SCAN DFPT permittivity and Born charges with their ground state (12 atoms, 36 k-points, further k-points of its own for the field's response): 5.5 min on 4 vCPUs (Intel Xeon Platinum 8488C).", "Together these used 2.9 vCPU-hours."]}}